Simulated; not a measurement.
{"property": "hyperfine couplings of a paramagnetic defect, as ESR and ENDOR would see them", "host": "θ-Al₂O₃", "formula": "Al2O3", "defect": "N on a site of O next to N on a site of O", "symbol": "N_O–N_O", "charge": 1, "spin_S": "1/2", "lies_on": "site 3 of O's 3 kinds (3 Al at a mean 1.79 Å in the crystal) and site 3 of O's 3 kinds (3 Al at a mean 1.79 Å in the crystal)", "method": "Every coupling is calculated by DFT, and not measured, in the plane-wave PAW program VASP 6.6.1 (a patched build), with the tensors as in Szász, Hornos, Marsman and Gali (Phys. Rev. B 88, 075202). Each is under its method's name: the screened hybrid HSE06; DD-PBE0, an unscreened hybrid with a share of 1/ε∞ = 0.332 of exact exchange (with ε∞ from r²SCAN in our DFT code); the meta-GGA r²SCAN; or the GGA PBEsol. With less exact exchange a trapped carrier tends to spread further. The cell has 190 sites, on r²SCAN's lattice from our DFT code, with the Γ point alone, a cutoff of 400 eV and the PAW files Al_GW, N and O. The starting structure and the spin came from an earlier search over sites, shapes and spins, in r²SCAN and HSE06 in our DFT code. HSE06 relaxed it at that spin, aiming at forces under 0.05 eV/Å. Each method was then made self-consistent at that one structure and spin, from HSE06's orbitals. The contact term includes VASP's perturbative term for the core's polarisation at N and O, which VASP finds with a GGA's potential in every method. It leaves out the frozen core's polarisation at Al. The calculation is scalar-relativistic, with no spin–orbit coupling, and so has no g shift and no orbital term. It has no vibrations either. Nuclear spins, moments and abundances are from EasySpin's table, after Stone (IAEA INDC(NDS)-0658 and 0650).", "lab_check": "For nuclei other than transition-metal guests' own, the method passed its check against 73 measured couplings of 45 centres: HSE06's median error in a coupling's size was 7%, with 65 within 30%. DD-PBE0's was 7%, r²SCAN's 10% and PBEsol's 19%. HSE06's median error in 16 measured quadrupole couplings' sizes was 8%, and 58 of 71 centres had the point group of their source's model. Signs weren't checked, and many of the measured values were read from abstracts or from others' tables. Another 8 measured centres have no finished calculation.", "known_error": "In tests in HSE06 on a few centres, the largest coupling of the atom with the most spin changed by up to 7% in a cell twice as large (5 centres, in SiC, AlN, Si₃N₄ and HfO₂), by up to 3% with a higher cutoff and finer grids (9 centres), and by under 1% when relaxed further (10). In the first two of those tests, weaker couplings changed by up to 11% and 6%. All of those were at the Γ point. For five more centres in smaller cells of InGaZnO₄, In₂O₃ and ZnO, three of them at a mean-value point, the higher cutoff and finer grids changed none by over 4%. In narrower gaps the spin reaches further, and the errors are larger: for Se⁺ in Si, in PBEsol, 512 sites on a mesh changed the nearest Si's coupling by about 20%, and a weaker one by over a factor of two. Each PAW file was tested on a few small radicals or free ions, against all-electron X2C in PySCF in the same functional, with the coupling's operator by our own code. Each isotope below has VASP's error in a for the worst test with s-like spin, and for the worst with pure p or d spin, whose a comes from polarisation alone, where there was such a test. Those errors are percentages of the all-electron HSE06 value, and a positive one lies on the side away from zero. With p or d spin, much of r²SCAN's and PBEsol's difference from HSE06 in a is this error in the core's treatment, so b and the atoms' spins compare the functionals more fairly. The field gradients weren't tested in that way. Quadrupole couplings of B, Zn, Ga, Ge and In may be somewhat off. Searching 61 defects again, with three times the random moves, found a lower state at 7 of their 183 stable charges (4%).", "definitions": "Couplings are for H = S·A·I, with the state's whole spin S, and include the sign of the isotope's magnetic moment. The isotropic part a is the contact term. The axial part b is half of the dipolar principal value of largest size, so an axial tensor has a + 2b along its axis and a − b across it. At g = 2, 28.0 MHz splits a line by 1 mT. Vzz is the electric field gradient's principal value of largest size, and η is |Vxx − Vyy|/|Vzz|. In the methods other than HSE06, b and Vzz are from the principal values whose axes lie nearest to HSE06's. An atom's spin is the net spin, in electrons, of all the space that is nearer to it than to any other atom, so a vacancy's is shared among its neighbours. The parts by angular momentum are those within its PAW sphere, which misses much of a diffuse orbital and can take in some of a neighbour's. Places are in Å from the defect's middle. They and the axes are in the Cartesian frame of the primitive cell below. A small v is a vacancy.", "notes": ["In the search this charge was never the lowest, at any Fermi level in the gap, so it would be seen only out of equilibrium, as after light or irradiation.", "The quadrupole coupling of Al may be somewhat too small, through its PAW file."], "structure_in_HSE06": {"in_words": "One N lies 0.66 Å from a 3-fold site of O, with 1 N at 1.39 Å and 3 Al at 1.99 to 2.04 Å. One N lies 0.66 Å from a 3-fold site of O, with 1 N at 1.39 Å and 3 Al at 1.99 to 2.04 Å. Those two atoms are 1.39 Å apart.", "atoms_as_element_x_y_z_spin": ["N 0.18 0.00 -0.67 0.40", "N -0.18 0.00 0.67 0.40", "Al -0.75 1.50 -1.57 0.03", "Al 0.75 -1.50 1.57 0.03", "Al -0.75 -1.50 -1.58 0.03", "Al 0.75 1.50 1.58 0.03", "Al -2.20 0.00 0.93 0.00", "Al 2.20 0.00 -0.93 0.00", "O -2.05 -1.49 -0.38 0.00", "O 2.05 1.49 0.38 0.00", "O -2.05 1.50 -0.38 0.00", "O 2.05 -1.50 0.38 0.00"]}, "spin_on_all_atoms_by_element": {"HSE06": {"Al": 0.12, "N": 0.79, "O": 0.09}, "DD-PBE0": {"Al": 0.12, "N": 0.81, "O": 0.08}, "r²SCAN": {"Al": 0.11, "N": 0.77, "O": 0.11}, "PBEsol": {"Al": 0.12, "N": 0.72, "O": 0.16}}, "isotopes": {"¹⁴N": {"I": "1", "γ/2π_MHz/T": 3.078, "Q_barn": 0.02044, "natural_abundance_percent": 99.632, "tests_on_radicals": {"with s-like spin": {"all_electron_a_in_HSE06_MHz": 127, "VASP's_error_percent": {"HSE06": 2, "r²SCAN": 13, "PBEsol": 5}}, "with pure p spin": {"all_electron_a_in_HSE06_MHz": 26.2, "VASP's_error_percent": {"HSE06": 6, "r²SCAN": 67, "PBEsol": 22}}, "VASP's_error_in_b_in_HSE06_percent": 3}}, "²⁷Al": {"I": "5/2", "γ/2π_MHz/T": 11.103, "Q_barn": 0.1466, "natural_abundance_percent": 100.0, "tests_on_radicals": {"with s-like spin": {"all_electron_a_in_HSE06_MHz": 640, "VASP's_error_percent": {"HSE06": -1, "r²SCAN": -5, "PBEsol": 0}}, "with pure p spin": {"all_electron_a_in_HSE06_MHz": -118, "VASP's_error_percent": {"HSE06": 4, "r²SCAN": 11, "PBEsol": -4}}, "VASP's_error_in_b_in_HSE06_percent": 0}}, "¹⁷O": {"I": "5/2", "γ/2π_MHz/T": -5.774, "Q_barn": -0.0256, "natural_abundance_percent": 0.038, "tests_on_radicals": {"with s-like spin": {"all_electron_a_in_HSE06_MHz": -275, "VASP's_error_percent": {"HSE06": 3, "r²SCAN": 15, "PBEsol": 6}}, "with pure p spin": {"all_electron_a_in_HSE06_MHz": -58.8, "VASP's_error_percent": {"HSE06": 5, "r²SCAN": 69, "PBEsol": 19}}, "VASP's_error_in_b_in_HSE06_percent": 2}}}, "about_the_shells": "No symmetry was imposed on the runs. The approximate point group has those of the crystal's operations that keep the nearby atoms within 0.07 Å (0.2 Å in a flexible network, if its bonds match), and the main spins and their couplings within 15%, in HSE06 or on a mesh if one was run. Spins and tensors are averaged over it, since the supercell and its k-point often have less symmetry than the defect. Where they split like nuclei by more than that, the group found is too low. A shell is the nuclei of one element that lie about as far from the defect's middle and whose principal values match within about 5% of the largest, by symmetry or by chance. Its values are their mean, and its place, neighbours and axis are those of one of them. Only the defect's own atoms, those with the most spin and the most strongly coupled are given, and none that lies nearly as close to the defect's image in the next cell. The values are for one frozen structure, whose spin can be gathered on fewer atoms than ESR finds. A real centre that hops or tunnels between like distortions shows their average, and one on another of the host's sites may differ.", "approximate_point_group": "C2h", "shells": [{"nucleus": "¹⁴N", "count": 2, "role": "the defect's own and the one with the most spin in HSE06", "place_Å": "0.18 0.00 -0.67", "neighbours": "1 N at 1.39 Å and 3 Al at 1.99 to 2.04 Å", "spin_on_each_atom": {"HSE06": 0.396, "DD-PBE0": 0.402, "r²SCAN": 0.386, "PBEsol": 0.36}, "spin_in_its_sphere_in_HSE06": {"s": 0.009, "p": 0.268}, "isotropic_a_MHz": {"HSE06": 10.5, "DD-PBE0": 12.1, "r²SCAN": 21.0, "PBEsol": 5.54}, "core's_part_of_a_in_HSE06_MHz": -20.7, "axial_b_MHz": {"HSE06": 21.4, "DD-PBE0": 21.8, "r²SCAN": 21.1, "PBEsol": 18.9}, "principal_values_in_HSE06_MHz": [53.2, -11.2, -10.5], "axis_of_b_in_HSE06": "0.00 1.00 0.00", "quadrupole_coupling_eQVzz/h_MHz": {"HSE06": -4.64, "DD-PBE0": -4.72, "r²SCAN": -4.64, "PBEsol": -4.25}, "η_in_HSE06": 0.52}, {"nucleus": "²⁷Al", "count": 4, "place_Å": "-0.75 -1.50 -1.58", "from_the_nearest_atom_with_the_most_spin_Å": 1.99, "neighbours": "3 O at 1.73 to 1.76 Å and 1 N at 1.99 Å", "spin_on_each_atom": {"HSE06": 0.031, "DD-PBE0": 0.031, "r²SCAN": 0.03, "PBEsol": 0.03}, "spin_in_its_sphere_in_HSE06": {"s": 0.005, "p": 0.015, "d": 0.006}, "isotropic_a_MHz": {"HSE06": 46.8, "DD-PBE0": 47.5, "r²SCAN": 45.7, "PBEsol": 46.6}, "axial_b_MHz": {"HSE06": 7.46, "DD-PBE0": 7.48, "r²SCAN": 7.15, "PBEsol": 7.08}, "principal_values_in_HSE06_MHz": [61.7, 39.6, 39.0], "axis_of_b_in_HSE06": "0.56 0.70 0.44", "quadrupole_coupling_eQVzz/h_MHz": {"HSE06": 13.2, "DD-PBE0": 13.3, "r²SCAN": 12.5, "PBEsol": 12.4}, "η_in_HSE06": 0.65}, {"nucleus": "²⁷Al", "count": 2, "place_Å": "-2.20 0.00 0.93", "from_the_nearest_atom_with_the_most_spin_Å": 2.04, "neighbours": "5 O at 1.85 to 2.00 Å and 1 N at 2.04 Å", "spin_on_each_atom": {"HSE06": -0.002, "DD-PBE0": -0.002, "r²SCAN": -0.003, "PBEsol": -0.002}, "spin_in_its_sphere_in_HSE06": {"s": -0.001, "p": -0.002}, "isotropic_a_MHz": {"HSE06": -11.6, "DD-PBE0": -12.1, "r²SCAN": -13.1, "PBEsol": -10.9}, "axial_b_MHz": {"HSE06": 0.48, "DD-PBE0": 0.47, "r²SCAN": 0.41, "PBEsol": 0.47}, "principal_values_in_HSE06_MHz": [-12.2, -12.0, -10.6], "axis_of_b_in_HSE06": "0.92 0.00 -0.40", "quadrupole_coupling_eQVzz/h_MHz": {"HSE06": 2.62, "DD-PBE0": 2.63, "r²SCAN": 2.56, "PBEsol": 2.67}, "η_in_HSE06": 0.13}, {"nucleus": "¹⁷O", "count": 4, "place_Å": "0.26 -2.90 -1.31", "from_the_nearest_atom_with_the_most_spin_Å": 2.98, "neighbours": "3 Al at 1.75 to 1.89 Å", "spin_on_each_atom": {"HSE06": 0.01, "DD-PBE0": 0.009, "r²SCAN": 0.012, "PBEsol": 0.015}, "spin_in_its_sphere_in_HSE06": {"s": 0.001, "p": 0.009}, "isotropic_a_MHz": {"HSE06": -3.85, "DD-PBE0": -3.96, "r²SCAN": -4.5, "PBEsol": -3.29}, "core's_part_of_a_in_HSE06_MHz": 1.37, "axial_b_MHz": {"HSE06": -2.01, "DD-PBE0": -1.89, "r²SCAN": -2.32, "PBEsol": -2.62}, "principal_values_in_HSE06_MHz": [-7.86, -1.86, -1.83], "axis_of_b_in_HSE06": "-0.08 0.96 0.27", "quadrupole_coupling_eQVzz/h_MHz": {"HSE06": 4.33, "DD-PBE0": 4.34, "r²SCAN": 4.18, "PBEsol": 4.04}, "η_in_HSE06": 0.25}, {"nucleus": "¹⁷O", "count": 4, "place_Å": "-2.34 -1.42 2.11", "from_the_nearest_atom_with_the_most_spin_Å": 2.96, "neighbours": "3 Al at 1.76 to 1.88 Å", "spin_on_each_atom": {"HSE06": 0.007, "DD-PBE0": 0.005, "r²SCAN": 0.009, "PBEsol": 0.013}, "spin_in_its_sphere_in_HSE06": {"p": 0.005}, "isotropic_a_MHz": {"HSE06": -0.63, "DD-PBE0": -0.64, "r²SCAN": -1.14, "PBEsol": -0.49}, "core's_part_of_a_in_HSE06_MHz": 0.92, "axial_b_MHz": {"HSE06": -1.29, "DD-PBE0": -1.14, "r²SCAN": -1.73, "PBEsol": -2.17}, "principal_values_in_HSE06_MHz": [-3.21, 0.71, 0.6], "axis_of_b_in_HSE06": "0.92 0.34 -0.19", "quadrupole_coupling_eQVzz/h_MHz": {"HSE06": 2.76, "DD-PBE0": 2.77, "r²SCAN": 2.54, "PBEsol": 2.45}, "η_in_HSE06": 0.24}, {"nucleus": "¹⁷O", "count": 4, "place_Å": "-2.05 -1.49 -0.38", "from_the_nearest_atom_with_the_most_spin_Å": 2.61, "neighbours": "4 Al at 1.76 to 2.00 Å", "spin_on_each_atom": {"HSE06": 0.002, "DD-PBE0": 0.002, "r²SCAN": 0.002, "PBEsol": 0.003}, "spin_in_its_sphere_in_HSE06": {"p": 0.002}, "isotropic_a_MHz": {"HSE06": 2.1, "DD-PBE0": 2.36, "r²SCAN": 1.89, "PBEsol": 1.52}, "core's_part_of_a_in_HSE06_MHz": 0.34, "axial_b_MHz": {"HSE06": -0.64, "DD-PBE0": -0.62, "r²SCAN": -0.67, "PBEsol": -0.65}, "principal_values_in_HSE06_MHz": [3.02, 2.46, 0.83], "axis_of_b_in_HSE06": "-0.33 -0.03 0.95", "quadrupole_coupling_eQVzz/h_MHz": {"HSE06": 1.23, "DD-PBE0": 1.24, "r²SCAN": 1.26, "PBEsol": 1.19}, "η_in_HSE06": 0.67}, {"nucleus": "²⁷Al", "count": 4, "place_Å": "0.66 4.38 1.61", "from_the_nearest_atom_with_the_most_spin_Å": 4.56, "neighbours": "4 O at 1.75 to 1.80 Å", "spin_on_each_atom": {"HSE06": 0.001, "DD-PBE0": 0.001, "r²SCAN": 0.001, "PBEsol": 0.001}, "isotropic_a_MHz": {"HSE06": 1.39, "DD-PBE0": 1.3, "r²SCAN": 1.59, "PBEsol": 1.61}, "axial_b_MHz": {"HSE06": 0.34, "DD-PBE0": 0.32, "r²SCAN": 0.36, "PBEsol": 0.37}, "principal_values_in_HSE06_MHz": [2.06, 1.09, 1.01], "axis_of_b_in_HSE06": "0.44 0.86 0.26", "quadrupole_coupling_eQVzz/h_MHz": {"HSE06": 6.04, "DD-PBE0": 6.07, "r²SCAN": 5.78, "PBEsol": 5.93}, "η_in_HSE06": 0.4}, {"nucleus": "¹⁷O", "count": 4, "place_Å": "-1.03 -1.43 -3.28", "from_the_nearest_atom_with_the_most_spin_Å": 3.22, "neighbours": "3 Al at 1.73 to 1.91 Å", "spin_on_each_atom": {"HSE06": 0.002, "DD-PBE0": 0.002, "r²SCAN": 0.003, "PBEsol": 0.004}, "spin_in_its_sphere_in_HSE06": {"p": 0.002}, "isotropic_a_MHz": {"HSE06": -0.28, "DD-PBE0": -0.27, "r²SCAN": -0.36, "PBEsol": -0.29}, "core's_part_of_a_in_HSE06_MHz": 0.35, "axial_b_MHz": {"HSE06": -0.62, "DD-PBE0": -0.56, "r²SCAN": -0.71, "PBEsol": -0.88}, "principal_values_in_HSE06_MHz": [-1.52, 0.36, 0.31], "axis_of_b_in_HSE06": "0.62 0.34 0.71", "quadrupole_coupling_eQVzz/h_MHz": {"HSE06": 3.24, "DD-PBE0": 3.25, "r²SCAN": 3.06, "PBEsol": 2.99}, "η_in_HSE06": 0.43}], "agreement_between_methods": {"about": "Each is against HSE06. The overlap is 1 − Σ|s − s′|/Σ(|s| + |s′|) over all atoms, and is 1 where their spins are the same. The counts and the mean are over the shells above that have a principal value of 5 MHz or more in HSE06, and the mean is of the changes' sizes, in the principal value whose axis lies nearest to that of HSE06's largest.", "DD-PBE0": {"overlap_of_the_atoms'_spins": 0.99, "shells_with_the_same_sign_of_a": "4 of 4", "same_strongest_shell": true, "mean_change_in_the_largest_principal_value_percent": 3}, "r²SCAN": {"overlap_of_the_atoms'_spins": 0.97, "shells_with_the_same_sign_of_a": "4 of 4", "same_strongest_shell": false, "mean_change_in_the_largest_principal_value_percent": 12}, "PBEsol": {"overlap_of_the_atoms'_spins": 0.93, "shells_with_the_same_sign_of_a": "4 of 4", "same_strongest_shell": true, "mean_change_in_the_largest_principal_value_percent": 9}}, "host_crystal": {"space_group": "C2/m", "primitive_cell_Å": ["0.0000 2.9100 0.0000", "-1.3533 0.0000 5.4554", "5.9045 -1.4550 -0.0128"], "supercell_matrix": [[4, -1, 0], [1, -1, -2], [3, 2, 1]], "nearest_image_Å": 12.9}, "run_times": ["a rough start in PBEsol or PBEsol+U, an HSE06 relaxation, and the couplings in HSE06 and then in the three other methods, in VASP (190 atoms): 5,432 s on 16 vCPUs (AMD EPYC)."]}